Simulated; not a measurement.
{"formula": "Np2Br3Cl3", "space_group": "P-6", "property": "band gap", "method": {"name": "HSE06, without phonons or spin–orbit coupling", "program": "dft", "known_error": "We have no test on such magnets, and in our tests on four magnetic dioxides of actinides HSE06 missed the measured gap by 0.3 eV on average."}, "notes": ["Whether the gap is direct is judged in the zone of the magnetic cell, which is twice as large as the crystal's primitive cell and folds its bands.", "HSE06 with spin–orbit coupling isn't set up here for magnets.", "Spin–orbit coupling, which is left out, splits a partly filled f shell, and may change this gap markedly.", "The remaining notes are on the crystal's structure and ground state.", "A partly filled 5f shell has several states in r²SCAN, and a calculation can end in one that is up to 0.1 eV per atom above the lowest, with another gap and another ranking of the magnetic orders.", "The ground state's moments on neptunium are the spins alone, without the orbital moments that spin–orbit coupling brings. The real moments on neptunium, and their order, may be quite different, or they may vanish.", "r²SCAN puts the filled 5f levels of neptunium too high and the empty ones too low, so the real gap may be much wider than r²SCAN's, as it was by 1.5 to 2 eV in our tests of three dioxides.", "r²SCAN+rVV10 can choose the wrong magnetic order, or give one to a crystal that really has none."], "caution": "The crystal's structure or ground state is in some doubt; see the notes after the results.", "structure": {"cell": {"a": 7.624, "c": 4.335}, "sites": [["Np", "1a", 0, 0, 0], ["Np", "1d", "1/3", "2/3", 0.5], ["Br", "3j", 0.0288, 0.4173, 0], ["Cl", "3k", 0.2596, 0.2481, 0.5]], "relaxed_in": "r²SCAN+rVV10", "starting_structure": "a calculated one from the Open Quantum Materials Database"}, "values": {"band_gap_eV": 3.68, "gap_type": "indirect", "least_direct_gap_eV": 3.72, "band_gap_with_spin_orbit_eV": null}, "ground_state": {"method": "r²SCAN+rVV10", "program": "dft", "energy_above_hull_meV_per_atom": 0, "band_gap_eV": 1.97, "magnetic_order": "antiferromagnetic", "kind_of_order_is_decided_in_this_method": false}, "notes_on_the_results": {"notes": ["The remaining notes are on the crystal's structure and ground state.", "In its magnetic order, a distortion shifts atoms by up to 0.04 Å, which is averaged out in the structure that is given.", "Its orders lie further apart than couplings of spins could put them, mostly by their fillings of the 5f orbitals, so the order is in doubt."]}, "run_times": {"this_property": ["HSE06 single point with band energies, 2 runs (16 atoms, 18 k-points, bands at 4 k-points, spin-polarised): 7.7 to 11 min each on 16 vCPUs (Intel Xeon).", "PBEsol+U single point, 2 runs (16 atoms, 9 k-points, spin-polarised): 22 s to 1.9 min each on 4 vCPUs (Intel Xeon).", "PBEsol+U search for the lowest filling of the orbitals (16 atoms, 9 k-points, spin-polarised, light settings): 2.8 min on 4 vCPUs (Intel Xeon).", "Together these used 5.2 vCPU-hours."]}}